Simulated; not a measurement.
{"formula": "BaMgAsH", "space_group": "P3m1", "property": "band gap under pressure", "method": {"name": "r²SCAN, from cells of slightly less and more volume with the shape and atoms relaxed, at 0 K", "program": "dft", "known_error": "In our tests of r²SCAN on nine mostly stiff crystals without moments, the gap's dE/d ln V was on average 1.0 eV from the measured one and its dE/dP 7 meV per GPa, though a soft crystal's error per GPa can be many times that."}, "notes": ["The remaining notes are on the crystal's structure and ground state.", "The gap in r²SCAN is typically 20 to 30% too narrow, by our tests."], "caution": "Some of these results are doubtful; see the notes after them.", "structure": {"cell": {"a": 4.506, "c": 5.12}, "sites": [["Ba", "1a", 0, 0, 0], ["Mg", "1b", "1/3", "2/3", 0.4634], ["As", "1c", "2/3", "1/3", 0.5456], ["H", "1b", "1/3", "2/3", 0.0884]], "relaxed_in": "r²SCAN", "starting_structure": "a calculated one from the Alexandria database"}, "values": {"gap_slope_with_pressure_meV_per_GPa": null, "gap_slope_with_log_volume_eV": null, "least_direct_gap_slope_with_log_volume_eV": null, "hydrostatic_bulk_modulus_GPa": 37.5}, "ground_state": {"method": "r²SCAN", "program": "dft", "energy_above_hull_meV_per_atom": 0, "band_gap_eV": 2.22, "magnetic_order": "none"}, "notes_on_the_results": {"notes": ["With 2% less and more volume (steps of 0.02 in ln V), and the shape and atoms relaxed, the pressure changes by +0.78 and −0.72 GPa, which is a bulk modulus of 37.5 GPa. Each 1% of volume changes a by 0.17% and c by 0.66%.", "The r²SCAN gap changes by +1 meV when squeezed and by −14 meV when stretched. Those make no single slope. The squeezed side alone gives a dE/d ln V of −0.07 eV and the stretched side −0.69, and neither counts as a result.", "The least direct gap changes by +2 meV when squeezed and by −33 meV when stretched. Those make no single slope. The squeezed side alone gives a dE/d ln V of −0.10 eV and the stretched side −1.63, and neither counts as a result."]}, "run_times": {"this_property": ["r²SCAN relaxation in a fixed cell, 5 runs (4 atoms, 486 k-points): from 11 s (2 steps) to 23 s (4 steps) on 4 vCPUs (Intel Xeon), summing to 76 s.", "r²SCAN single point with band energies, 3 runs (4 atoms, 5×5×5 k-mesh): from 7 s (bands at 39 k-points) to 8 s (bands at 56 k-points) on 4 vCPUs (Intel Xeon), summing to 23 s.", "Together these used 6.6 vCPU-minutes."]}}